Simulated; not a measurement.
{"material": "amorphous Hf₀.₅Ti₀.₅O₁.₄₅N₀.₃₆ on GaN", "family": "amorphous insulators on GaN and silicon carbide", "design": {"channel": "GaN", "host": "Hf", "guest": "Ti", "share": 0.5, "nitrogen": 0.2}, "what": "one periodic stack of amorphous Hf₀.₅Ti₀.₅O₁.₄₅N₀.₃₆ and GaN(0001), with two interfaces", "formula": "Ga120Hf20Ti20H18N136O65", "method": "Quenched from the melt with the learned potential PET-MAD, and partly relaxed in r²SCAN with the channel's inner planes held. The barriers use this stack's line-up, HSE06 edges for the channel, and dielectric-dependent PBE0 edges for the vibrating glass. The channel is two mirrored halves, whose backs are capped with hydrogen and face each other across a gap.", "check_against_measurements": {"summary": "Barriers for holes were compared with 18 photoemission values from three groups, mostly of simple oxides on GaN. A change of insulator within one group's values was 0.63 eV off, against 1.03 eV for predicting no change, but among the metal oxides alone it was hardly better than predicting no change. Barriers for electrons failed the same check (1.6 eV off, no better than no change), and oxynitrides, the interface's own dipole and the other properties are unchecked.", "properties": {"barrier for holes": {"bar": "missed, with an error in a change of 0.63 eV, where 0.5 was allowed and predicting no change gives 1.03", "least_change_taken_as_resolved": "0.65 eV"}}, "failed": {"barrier for electrons": "an error in a change of 1.63 eV, against a bar of 0.50 and 1.60 for predicting no change"}}, "known_limit": "Against 12 measured cases on GaN and SiC, ten of this method's conduction edges were within about 0.8 eV, as often high as low. MgO's was about 3 eV too low, and that of an oxide of Al and Ti 1.5 eV too high. So a change in the barrier for electrons between insulators was no better than predicting none.", "caveats": ["By our own rule, a cell is partly crystallised if its cations' strongest Bragg peak is over half a perfect crystal's. Glassy ones have 0.15 to 0.4 of it, and some lie between.", "The hybrid's gaps of these glasses can miss those of real films by about 2 eV either way. Silica's is 9.9 eV against a measured 8.9 (Afanas'ev and Stesmans, 2000), and MgO's barriers on GaN are 2.3 eV for holes and 0.1 for electrons, against a measured 1.2 and 2.8 (Supardan and colleagues, 2019)."], "against_photoemission": "This very pair wasn't compared. In the check's HfO₂ on GaN, the barrier for holes is 0.31 eV above the median of 2 series of measurements (whose values span 1.3 eV). In the check's TiO₂ on GaN, the insulator's conduction edge over the channel's valence edge is 0.53 eV above one group's measured value, and the barrier for holes is 0.34 eV above one group's measured value. Nitrogen moves the valence edge, and this design may miss by another amount.", "quench_ps": 13.8, "partly_crystallised": false, "strongest_bragg_peak_of_the_cations": 0.244, "barriers_ev": {"electrons": 1.032, "holes": -0.18}, "r2scan_gap_at_one_k_point_ev": 1.923, "largest_force_left_ev_angstrom": 0.029, "structure_from_learned_potential": {"lattice_angstrom": [[9.567, 5.524, 0.0], [-9.567, 5.524, 0.0], [0.0, 0.0, 45.837]], "sites_fractional": [["Ga", 0.9987, 0.4965, 0.6115], ["Ga", 0.1649, 0.8345, 0.6123], ["Ga", 0.9975, 0.0009, 0.6086], ["Ga", 0.1666, 0.3365, 0.614], ["Ga", 0.333, 0.6692, 0.6114], ["Ga", 0.3312, 0.1658, 0.6112], ["Ga", 0.4987, 0.5019, 0.6123], ["Ga", 0.6685, 0.8353, 0.6097], ["Ga", 0.4933, 0.9992, 0.6109], ["Ga", 0.6664, 0.3345, 0.6114], ["Ga", 0.8351, 0.6664, 0.6105], ["Ga", 0.8323, 0.1678, 0.6102], ["N", 0.1644, 0.6659, 0.5986], ["N", 0.3296, 0.0004, 0.5968], ["N", 0.1666, 0.1714, 0.5981], ["N", 0.3315, 0.4999, 0.5986], ["N", 0.5003, 0.8353, 0.5981], ["N", 0.4988, 0.335, 0.599], ["N", 0.6663, 0.6656, 0.5977], ["N", 0.8318, 0.0018, 0.5959], ["N", 0.6633, 0.1662, 0.5975], ["N", 0.8339, 0.4992, 0.5974], ["N", 0.9986, 0.8339, 0.5975], ["N", 0.002, 0.3328, 0.5979], ["Ga", 0.1663, 0.6666, 0.5557], ["Ga", 0.3327, 0.0, 0.5549], ["Ga", 0.1672, 0.1684, 0.5553], ["Ga", 0.3327, 0.4994, 0.5557], ["Ga", 0.4999, 0.8337, 0.5552], ["Ga", 0.5, 0.3336, 0.5557], ["Ga", 0.6665, 0.6661, 0.5551], ["Ga", 0.8331, 0.0004, 0.5542], ["Ga", 0.6661, 0.1666, 0.5552], ["Ga", 0.8335, 0.4996, 0.5551], ["Ga", 0.0002, 0.8331, 0.555], ["Ga", 0.0011, 0.3334, 0.5553], ["N", 0.0, 0.5, 0.5415], ["N", 0.1667, 0.8333, 0.5415], ["N", 0.0, 0.0, 0.5415], ["N", 0.1667, 0.3333, 0.5415], ["N", 0.3333, 0.6667, 0.5415], ["N", 0.3333, 0.1667, 0.5415], ["N", 0.5, 0.5, 0.5415], ["N", 0.6667, 0.8333, 0.5415], ["N", 0.5, 0.0, 0.5415], ["N", 0.6667, 0.3333, 0.5415], ["N", 0.8333, 0.6667, 0.5415], ["N", 0.8333, 0.1667, 0.5415], ["Ga", 0.0, 0.5, 0.4988], ["Ga", 0.1667, 0.8333, 0.4988], ["Ga", 0.0, 0.0, 0.4988], ["Ga", 0.1667, 0.3333, 0.4988], ["Ga", 0.3333, 0.6667, 0.4988], ["Ga", 0.3333, 0.1667, 0.4988], ["Ga", 0.5, 0.5, 0.4988], ["Ga", 0.6667, 0.8333, 0.4988], ["Ga", 0.5, 0.0, 0.4988], ["Ga", 0.6667, 0.3333, 0.4988], ["Ga", 0.8333, 0.6667, 0.4988], ["Ga", 0.8333, 0.1667, 0.4988], ["N", 0.1667, 0.6667, 0.4848], ["N", 0.3333, 1.0, 0.4848], ["N", 0.1667, 0.1667, 0.4848], ["N", 0.3333, 0.5, 0.4848], ["N", 0.5, 0.8333, 0.4848], ["N", 0.5, 0.3333, 0.4848], ["N", 0.6667, 0.6667, 0.4848], ["N", 0.8333, 1.0, 0.4848], ["N", 0.6667, 0.1667, 0.4848], ["N", 0.8333, 0.5, 0.4848], ["N", 0.0, 0.8333, 0.4848], ["N", 1.0, 0.3333, 0.4848], ["Ga", 0.1667, 0.6667, 0.4421], ["Ga", 0.3333, 1.0, 0.4421], ["Ga", 0.1667, 0.1667, 0.4421], ["Ga", 0.3333, 0.5, 0.4421], ["Ga", 0.5, 0.8333, 0.4421], ["Ga", 0.5, 0.3333, 0.4421], ["Ga", 0.6667, 0.6667, 0.4421], ["Ga", 0.8333, 1.0, 0.4421], ["Ga", 0.6667, 0.1667, 0.4421], ["Ga", 0.8333, 0.5, 0.4421], ["Ga", 0.0, 0.8333, 0.4421], ["Ga", 1.0, 0.3333, 0.4421], ["N", 0.0, 0.5, 0.4282], ["N", 0.1667, 0.8333, 0.4282], ["N", 0.0, 0.0, 0.4282], ["N", 0.1667, 0.3333, 0.4282], ["N", 0.3333, 0.6667, 0.4282], ["N", 0.3333, 0.1667, 0.4282], ["N", 0.5, 0.5, 0.4282], ["N", 0.6667, 0.8333, 0.4282], ["N", 0.5, 0.0, 0.4282], ["N", 0.6667, 0.3333, 0.4282], ["N", 0.8333, 0.6667, 0.4282], ["N", 0.8333, 0.1667, 0.4282], ["Ga", 0.0, 0.5, 0.3855], ["Ga", 0.1667, 0.8333, 0.3855], ["Ga", 0.0, 0.0, 0.3855], ["Ga", 0.1667, 0.3333, 0.3855], ["Ga", 0.3333, 0.6667, 0.3855], ["Ga", 0.3333, 0.1667, 0.3855], ["Ga", 0.5, 0.5, 0.3855], ["Ga", 0.6667, 0.8333, 0.3855], ["Ga", 0.5, 0.0, 0.3855], ["Ga", 0.6667, 0.3333, 0.3855], ["Ga", 0.8333, 0.6667, 0.3855], ["Ga", 0.8333, 0.1667, 0.3855], ["N", 0.1667, 0.6667, 0.3715], ["N", 0.3333, 1.0, 0.3715], ["N", 0.1667, 0.1667, 0.3715], ["N", 0.3333, 0.5, 0.3715], ["N", 0.5, 0.8333, 0.3715], ["N", 0.5, 0.3333, 0.3715], ["N", 0.6667, 0.6667, 0.3715], ["N", 0.8333, 1.0, 0.3715], ["N", 0.6667, 0.1667, 0.3715], ["N", 0.8333, 0.5, 0.3715], ["N", 0.0, 0.8333, 0.3715], ["N", 1.0, 0.3333, 0.3715], ["H", 0.3333, 1.0, 0.3493], ["H", 0.1667, 0.1667, 0.3493], ["H", 0.3333, 0.5, 0.3493], ["H", 0.5, 0.8333, 0.3493], ["H", 0.6667, 0.6667, 0.3493], ["H", 0.6667, 0.1667, 0.3493], ["H", 0.8333, 0.5, 0.3493], ["H", 0.0, 0.8333, 0.3493], ["H", 1.0, 0.3333, 0.3493], ["Ga", 0.0045, 0.5025, 0.0028], ["Ga", 0.1638, 0.8341, 0.001], ["Ga", 0.9967, 0.0004, 0.998], ["Ga", 0.1612, 0.3311, 0.0019], ["Ga", 0.3304, 0.6719, 0.0016], ["Ga", 0.3362, 0.1686, 0.9977], ["Ga", 0.4959, 0.5043, 0.9998], ["Ga", 0.6632, 0.8368, 0.9991], ["Ga", 0.4977, 0.0034, 0.9988], ["Ga", 0.6638, 0.334, 0.0005], ["Ga", 0.8322, 0.6683, 0.0011], ["Ga", 0.8273, 0.166, 0.0015], ["N", 0.166, 0.6713, 0.0157], ["N", 0.3317, 0.0021, 0.0134], ["N", 0.1663, 0.1641, 0.0132], ["N", 0.3284, 0.5018, 0.0141], ["N", 0.4987, 0.8379, 0.0142], ["N", 0.4967, 0.3378, 0.0136], ["N", 0.6641, 0.6689, 0.0127], ["N", 0.8314, 0.9981, 0.0141], ["N", 0.6615, 0.1671, 0.0148], ["N", 0.8344, 0.5024, 0.0145], ["N", 0.9979, 0.8361, 0.0138], ["N", 0.9963, 0.332, 0.015], ["Ga", 0.167, 0.6677, 0.0576], ["Ga", 0.334, 0.0009, 0.0562], ["Ga", 0.1668, 0.1652, 0.056], ["Ga", 0.333, 0.5003, 0.0568], ["Ga", 0.5006, 0.8349, 0.0566], ["Ga", 0.4992, 0.3336, 0.0563], ["Ga", 0.6662, 0.6672, 0.0563], ["Ga", 0.8334, 0.9992, 0.0564], ["Ga", 0.6656, 0.1663, 0.0568], ["Ga", 0.8332, 0.5001, 0.0569], ["Ga", 0.0, 0.8344, 0.0565], ["Ga", 0.9994, 0.3328, 0.0574], ["N", 0.0, 0.5, 0.0706], ["N", 0.1667, 0.8333, 0.0706], ["N", 0.0, 0.0, 0.0706], ["N", 0.1667, 0.3333, 0.0706], ["N", 0.3333, 0.6667, 0.0706], ["N", 0.3333, 0.1667, 0.0706], ["N", 0.5, 0.5, 0.0706], ["N", 0.6667, 0.8333, 0.0706], ["N", 0.5, 0.0, 0.0706], ["N", 0.6667, 0.3333, 0.0706], ["N", 0.8333, 0.6667, 0.0706], ["N", 0.8333, 0.1667, 0.0706], ["Ga", 0.0, 0.5, 0.1133], ["Ga", 0.1667, 0.8333, 0.1133], ["Ga", 0.0, 0.0, 0.1133], ["Ga", 0.1667, 0.3333, 0.1133], ["Ga", 0.3333, 0.6667, 0.1133], ["Ga", 0.3333, 0.1667, 0.1133], ["Ga", 0.5, 0.5, 0.1133], ["Ga", 0.6667, 0.8333, 0.1133], ["Ga", 0.5, 0.0, 0.1133], ["Ga", 0.6667, 0.3333, 0.1133], ["Ga", 0.8333, 0.6667, 0.1133], ["Ga", 0.8333, 0.1667, 0.1133], ["N", 0.1667, 0.6667, 0.1273], ["N", 0.3333, 1.0, 0.1273], ["N", 0.1667, 0.1667, 0.1273], ["N", 0.3333, 0.5, 0.1273], ["N", 0.5, 0.8333, 0.1273], ["N", 0.5, 0.3333, 0.1273], ["N", 0.6667, 0.6667, 0.1273], ["N", 0.8333, 1.0, 0.1273], ["N", 0.6667, 0.1667, 0.1273], ["N", 0.8333, 0.5, 0.1273], ["N", 0.0, 0.8333, 0.1273], ["N", 1.0, 0.3333, 0.1273], ["Ga", 0.1667, 0.6667, 0.17], ["Ga", 0.3333, 1.0, 0.17], ["Ga", 0.1667, 0.1667, 0.17], ["Ga", 0.3333, 0.5, 0.17], ["Ga", 0.5, 0.8333, 0.17], ["Ga", 0.5, 0.3333, 0.17], ["Ga", 0.6667, 0.6667, 0.17], ["Ga", 0.8333, 1.0, 0.17], ["Ga", 0.6667, 0.1667, 0.17], ["Ga", 0.8333, 0.5, 0.17], ["Ga", 0.0, 0.8333, 0.17], ["Ga", 1.0, 0.3333, 0.17], ["N", 0.0, 0.5, 0.1839], ["N", 0.1667, 0.8333, 0.1839], ["N", 0.0, 0.0, 0.1839], ["N", 0.1667, 0.3333, 0.1839], ["N", 0.3333, 0.6667, 0.1839], ["N", 0.3333, 0.1667, 0.1839], ["N", 0.5, 0.5, 0.1839], ["N", 0.6667, 0.8333, 0.1839], ["N", 0.5, 0.0, 0.1839], ["N", 0.6667, 0.3333, 0.1839], ["N", 0.8333, 0.6667, 0.1839], ["N", 0.8333, 0.1667, 0.1839], ["Ga", 0.0, 0.5, 0.2266], ["Ga", 0.1667, 0.8333, 0.2266], ["Ga", 0.0, 0.0, 0.2266], ["Ga", 0.1667, 0.3333, 0.2266], ["Ga", 0.3333, 0.6667, 0.2266], ["Ga", 0.3333, 0.1667, 0.2266], ["Ga", 0.5, 0.5, 0.2266], ["Ga", 0.6667, 0.8333, 0.2266], ["Ga", 0.5, 0.0, 0.2266], ["Ga", 0.6667, 0.3333, 0.2266], ["Ga", 0.8333, 0.6667, 0.2266], ["Ga", 0.8333, 0.1667, 0.2266], ["N", 0.1667, 0.6667, 0.2406], ["N", 0.3333, 1.0, 0.2406], ["N", 0.1667, 0.1667, 0.2406], ["N", 0.3333, 0.5, 0.2406], ["N", 0.5, 0.8333, 0.2406], ["N", 0.5, 0.3333, 0.2406], ["N", 0.6667, 0.6667, 0.2406], ["N", 0.8333, 1.0, 0.2406], ["N", 0.6667, 0.1667, 0.2406], ["N", 0.8333, 0.5, 0.2406], ["N", 0.0, 0.8333, 0.2406], ["N", 1.0, 0.3333, 0.2406], ["H", 0.3333, 1.0, 0.2629], ["H", 0.1667, 0.1667, 0.2629], ["H", 0.3333, 0.5, 0.2629], ["H", 0.5, 0.8333, 0.2629], ["H", 0.6667, 0.6667, 0.2629], ["H", 0.6667, 0.1667, 0.2629], ["H", 0.8333, 0.5, 0.2629], ["H", 0.0, 0.8333, 0.2629], ["H", 1.0, 0.3333, 0.2629], ["Hf", 0.876, 0.4302, 0.742], ["Ti", 0.7373, 0.2472, 0.8129], ["O", 0.8094, 0.9819, 0.7534], ["N", 0.39, 0.2618, 0.8535], ["O", 0.1445, 0.4609, 0.8025], ["O", 0.9834, 0.991, 0.9567], ["O", 0.1842, 0.2503, 0.9054], ["O", 0.4915, 0.1402, 0.6995], ["O", 0.1491, 0.305, 0.9615], ["O", 0.6714, 0.3641, 0.7488], ["N", 0.359, 0.178, 0.9553], ["Ti", 0.1765, 0.6577, 0.932], ["O", 0.8839, 0.6124, 0.7955], ["Ti", 0.9814, 0.0461, 0.8429], ["N", 0.1555, 0.0414, 0.6992], ["O", 0.4615, 0.5168, 0.9587], ["Ti", 0.1194, 0.3795, 0.8835], ["O", 0.7882, 0.3205, 0.6992], ["O", 0.0877, 0.5069, 0.8618], ["O", 0.5482, 0.6391, 0.8962], ["O", 0.3951, 0.0089, 0.8455], ["O", 0.1613, 0.9853, 0.9151], ["Hf", 0.0319, 0.2994, 0.7784], ["O", 0.9931, 0.0229, 0.649], ["O", 0.8407, 0.8019, 0.9008], ["Ti", 0.0979, 0.0293, 0.7877], ["O", 0.7006, 0.5208, 0.6964], ["Hf", 0.5691, 0.2643, 0.9244], ["Ti", 0.1509, 0.1496, 0.67], ["N", 0.8141, 0.0276, 0.9088], ["Ti", 0.7797, 0.9646, 0.7966], ["Ti", 0.3713, 0.5678, 0.6767], ["Ti", 0.2727, 0.1471, 0.8854], ["O", 0.2717, 0.8339, 0.7096], ["O", 0.8156, 0.8609, 0.7033], ["Ti", 0.5085, 0.6533, 0.7866], ["O", 0.2993, 0.4722, 0.8584], ["O", 0.4575, 0.3578, 0.9067], ["Hf", 0.4752, 0.474, 0.8665], ["Ti", 0.3059, 0.9804, 0.9367], ["N", 0.982, 0.5626, 0.7028], ["N", 0.814, 0.1377, 0.9613], ["O", 0.7451, 0.426, 0.9047], ["O", 0.6986, 0.0669, 0.8031], ["O", 0.493, 0.0141, 0.9572], ["O", 0.7048, 0.7624, 0.7911], ["Hf", 0.4609, 0.678, 0.9334], ["O", 0.5054, 0.7652, 0.7576], ["O", 0.9947, 0.2102, 0.86], ["N", 0.0754, 0.603, 0.7565], ["O", 0.2517, 0.5542, 0.9148], ["Ti", 0.3245, 0.2903, 0.7626], ["N", 0.8208, 0.1557, 0.6513], ["Hf", 0.5681, 0.3348, 0.7142], ["O", 0.3506, 0.6736, 0.6513], ["Ti", 0.4091, 0.1554, 0.8258], ["Ti", 0.441, 0.9272, 0.877], ["O", 0.4748, 0.0136, 0.6509], ["O", 0.9793, 0.3254, 0.734], ["O", 0.425, 0.682, 0.8153], ["Ti", 0.6625, 0.0127, 0.9387], ["O", 0.173, 0.8492, 0.6512], ["O", 0.7991, 0.3149, 0.8509], ["O", 0.0309, 0.524, 0.9623], ["Hf", 0.6474, 0.1503, 0.6728], ["O", 0.1616, 0.8371, 0.9599], ["O", 0.9748, 0.4614, 0.6518], ["N", 0.8773, 0.3563, 0.7861], ["O", 0.5035, 0.5308, 0.6529], ["N", 0.7987, 0.9024, 0.842], ["N", 0.1336, 0.198, 0.7562], ["N", 0.6764, 0.3498, 0.9606], ["O", 0.8942, 0.6426, 0.8545], ["O", 0.5394, 0.8574, 0.9097], ["O", 0.6803, 0.3339, 0.6518], ["O", 0.3926, 0.319, 0.7258], ["Hf", 0.2941, 0.9773, 0.6807], ["O", 0.4067, 0.4637, 0.7772], ["Hf", 0.9729, 0.1667, 0.9359], ["O", 0.6772, 0.0061, 0.6968], ["O", 0.5802, 0.2537, 0.8087], ["Hf", 0.6994, 0.8459, 0.884], ["Hf", 0.0149, 0.36, 0.6879], ["O", 0.3241, 0.6933, 0.9617], ["Ti", 0.0299, 0.5736, 0.7953], ["N", 0.9663, 0.3269, 0.9077], ["Hf", 0.9191, 0.516, 0.8776], ["Hf", 0.8199, 0.7076, 0.8231], ["Ti", 0.1589, 0.6537, 0.7201], ["Hf", 0.6427, 0.8571, 0.726], ["O", 0.8526, 0.6719, 0.9601], ["N", 0.5259, 0.6779, 0.7], ["O", 0.298, 0.1432, 0.7906], ["Ti", 0.8301, 0.0161, 0.67], ["O", 0.1741, 0.3439, 0.6572], ["O", 0.9895, 0.157, 0.6947], ["O", 0.6192, 0.5785, 0.8374], ["N", 0.0119, 0.6479, 0.9135], ["O", 0.6262, 0.9945, 0.8643], ["O", 0.3006, 0.8329, 0.9143], ["Ti", 0.2579, 0.6152, 0.8361], ["Hf", 0.9778, 0.831, 0.9298], ["Hf", 0.8008, 0.1721, 0.8809], ["O", 0.7119, 0.8434, 0.6494], ["O", 0.2063, 0.5184, 0.7013], ["Hf", 0.001, 0.0222, 0.7276], ["O", 0.0137, 0.9041, 0.8165], ["N", 0.9737, 0.1087, 0.8027], ["Ti", 0.8475, 0.5034, 0.673], ["O", 0.6249, 0.8307, 0.959], ["O", 0.3045, 0.1567, 0.6516], ["O", 0.1721, 0.6993, 0.8183], ["O", 0.4071, 0.0892, 0.9008], ["O", 0.0362, 0.9149, 0.7574], ["Hf", 0.6824, 0.6766, 0.6764], ["O", 0.6586, 0.1504, 0.912], ["Hf", 0.8575, 0.5049, 0.9438], ["O", 0.1292, 0.0468, 0.8624], ["O", 0.8327, 0.6449, 0.651], ["O", 0.3536, 0.7573, 0.8631], ["Hf", 0.3227, 0.3286, 0.9406]]}, "structure_after_r2scan": {"lattice_angstrom": [[9.567, 5.524, 0.0], [-9.567, 5.524, 0.0], [0.0, 0.0, 45.837]], "sites_fractional": [["Ga", 0.9999, 0.4954, 0.612], ["Ga", 0.1666, 0.8335, 0.6127], ["Ga", 0.9991, 0.9997, 0.609], ["Ga", 0.1677, 0.3352, 0.6142], ["Ga", 0.3345, 0.6686, 0.6121], ["Ga", 0.3328, 0.1648, 0.6115], ["Ga", 0.5, 0.5014, 0.6127], ["Ga", 0.6701, 0.834, 0.6101], ["Ga", 0.4948, 0.9983, 0.611], ["Ga", 0.6678, 0.3334, 0.6119], ["Ga", 0.8362, 0.6649, 0.6109], ["Ga", 0.8341, 0.1669, 0.611], ["N", 0.1658, 0.665, 0.5988], ["N", 0.331, 0.9996, 0.5969], ["N", 0.1679, 0.1702, 0.5981], ["N", 0.3329, 0.4995, 0.5988], ["N", 0.5019, 0.8342, 0.5982], ["N", 0.5003, 0.3345, 0.5991], ["N", 0.6677, 0.6646, 0.5978], ["N", 0.8335, 0.001, 0.5963], ["N", 0.6652, 0.1656, 0.5978], ["N", 0.8352, 0.4981, 0.5975], ["N", 1.0, 0.8327, 0.5977], ["N", 0.0032, 0.3321, 0.598], ["Ga", 0.1664, 0.6665, 0.556], ["Ga", 0.3328, 0.9999, 0.5551], ["Ga", 0.1673, 0.1683, 0.5555], ["Ga", 0.3328, 0.4994, 0.556], ["Ga", 0.5001, 0.8336, 0.5554], ["Ga", 0.5002, 0.3337, 0.5559], ["Ga", 0.6667, 0.666, 0.5553], ["Ga", 0.8332, 0.0004, 0.5545], ["Ga", 0.6664, 0.1665, 0.5554], ["Ga", 0.8337, 0.4995, 0.5553], ["Ga", 0.0003, 0.833, 0.5552], ["Ga", 0.0011, 0.3333, 0.5556], ["N", 0.0, 0.5, 0.5415], ["N", 0.1667, 0.8333, 0.5415], ["N", 0.0, 0.0, 0.5415], ["N", 0.1667, 0.3333, 0.5415], ["N", 0.3333, 0.6667, 0.5415], ["N", 0.3333, 0.1667, 0.5415], ["N", 0.5, 0.5, 0.5415], ["N", 0.6667, 0.8333, 0.5415], ["N", 0.5, 0.0, 0.5415], ["N", 0.6667, 0.3333, 0.5415], ["N", 0.8333, 0.6667, 0.5415], ["N", 0.8333, 0.1667, 0.5415], ["Ga", 0.0, 0.5, 0.4988], ["Ga", 0.1667, 0.8333, 0.4988], ["Ga", 0.0, 0.0, 0.4988], ["Ga", 0.1667, 0.3333, 0.4988], ["Ga", 0.3333, 0.6667, 0.4988], ["Ga", 0.3333, 0.1667, 0.4988], ["Ga", 0.5, 0.5, 0.4988], ["Ga", 0.6667, 0.8333, 0.4988], ["Ga", 0.5, 0.0, 0.4988], ["Ga", 0.6667, 0.3333, 0.4988], ["Ga", 0.8333, 0.6667, 0.4988], ["Ga", 0.8333, 0.1667, 0.4988], ["N", 0.1667, 0.6667, 0.4848], ["N", 0.3333, 1.0, 0.4848], ["N", 0.1667, 0.1667, 0.4848], ["N", 0.3333, 0.5, 0.4848], ["N", 0.5, 0.8333, 0.4848], ["N", 0.5, 0.3333, 0.4848], ["N", 0.6667, 0.6667, 0.4848], ["N", 0.8333, 1.0, 0.4848], ["N", 0.6667, 0.1667, 0.4848], ["N", 0.8333, 0.5, 0.4848], ["N", 0.0, 0.8333, 0.4848], ["N", 1.0, 0.3333, 0.4848], ["Ga", 0.1667, 0.6667, 0.4421], ["Ga", 0.3333, 1.0, 0.4421], ["Ga", 0.1667, 0.1667, 0.4421], ["Ga", 0.3333, 0.5, 0.4421], ["Ga", 0.5, 0.8333, 0.4421], ["Ga", 0.5, 0.3333, 0.4421], ["Ga", 0.6667, 0.6667, 0.4421], ["Ga", 0.8333, 1.0, 0.4421], ["Ga", 0.6667, 0.1667, 0.4421], ["Ga", 0.8333, 0.5, 0.4421], ["Ga", 0.0, 0.8333, 0.4421], ["Ga", 1.0, 0.3333, 0.4421], ["N", 0.0, 0.5, 0.4282], ["N", 0.1667, 0.8333, 0.4282], ["N", 0.0, 0.0, 0.4282], ["N", 0.1667, 0.3333, 0.4282], ["N", 0.3333, 0.6667, 0.4282], ["N", 0.3333, 0.1667, 0.4282], ["N", 0.5, 0.5, 0.4282], ["N", 0.6667, 0.8333, 0.4282], ["N", 0.5, 0.0, 0.4282], ["N", 0.6667, 0.3333, 0.4282], ["N", 0.8333, 0.6667, 0.4282], ["N", 0.8333, 0.1667, 0.4282], ["Ga", 0.0, 0.5, 0.3855], ["Ga", 0.1667, 0.8333, 0.3855], ["Ga", 0.0, 0.0, 0.3855], ["Ga", 0.1667, 0.3333, 0.3855], ["Ga", 0.3333, 0.6667, 0.3855], ["Ga", 0.3333, 0.1667, 0.3855], ["Ga", 0.5, 0.5, 0.3855], ["Ga", 0.6667, 0.8333, 0.3855], ["Ga", 0.5, 0.0, 0.3855], ["Ga", 0.6667, 0.3333, 0.3855], ["Ga", 0.8333, 0.6667, 0.3855], ["Ga", 0.8333, 0.1667, 0.3855], ["N", 0.1667, 0.6667, 0.3715], ["N", 0.3333, 1.0, 0.3715], ["N", 0.1667, 0.1667, 0.3715], ["N", 0.3333, 0.5, 0.3715], ["N", 0.5, 0.8333, 0.3715], ["N", 0.5, 0.3333, 0.3715], ["N", 0.6667, 0.6667, 0.3715], ["N", 0.8333, 1.0, 0.3715], ["N", 0.6667, 0.1667, 0.3715], ["N", 0.8333, 0.5, 0.3715], ["N", 0.0, 0.8333, 0.3715], ["N", 1.0, 0.3333, 0.3715], ["H", 0.3333, 1.0, 0.3493], ["H", 0.1667, 0.1667, 0.3493], ["H", 0.3333, 0.5, 0.3493], ["H", 0.5, 0.8333, 0.3493], ["H", 0.6667, 0.6667, 0.3493], ["H", 0.6667, 0.1667, 0.3493], ["H", 0.8333, 0.5, 0.3493], ["H", 0.0, 0.8333, 0.3493], ["H", 1.0, 0.3333, 0.3493], ["Ga", 0.0066, 0.5015, 0.0027], ["Ga", 0.166, 0.8333, 0.001], ["Ga", 0.9987, 0.999, 0.9983], ["Ga", 0.1636, 0.33, 0.0018], ["Ga", 0.3325, 0.6708, 0.0016], ["Ga", 0.3376, 0.1666, 0.9978], ["Ga", 0.4978, 0.5025, 0.0001], ["Ga", 0.6649, 0.8351, 0.9994], ["Ga", 0.5001, 0.0024, 0.9987], ["Ga", 0.6658, 0.333, 0.0002], ["Ga", 0.8347, 0.6679, 0.0011], ["Ga", 0.8293, 0.1643, 0.0011], ["N", 0.168, 0.6703, 0.0156], ["N", 0.334, 0.0007, 0.0136], ["N", 0.1678, 0.163, 0.0135], ["N", 0.3304, 0.5009, 0.0142], ["N", 0.5005, 0.837, 0.0143], ["N", 0.499, 0.3367, 0.0138], ["N", 0.6662, 0.6675, 0.013], ["N", 0.8333, 0.9967, 0.0142], ["N", 0.6638, 0.166, 0.0147], ["N", 0.8367, 0.5019, 0.0144], ["N", 0.0002, 0.8351, 0.0139], ["N", 0.9984, 0.331, 0.0149], ["Ga", 0.1672, 0.6677, 0.0575], ["Ga", 0.3342, 0.0008, 0.0562], ["Ga", 0.167, 0.1651, 0.056], ["Ga", 0.333, 0.5001, 0.0568], ["Ga", 0.5006, 0.8349, 0.0565], ["Ga", 0.4994, 0.3334, 0.0562], ["Ga", 0.6664, 0.667, 0.0563], ["Ga", 0.8336, 0.9991, 0.0564], ["Ga", 0.6658, 0.1662, 0.0567], ["Ga", 0.8334, 0.5, 0.0567], ["Ga", 0.0003, 0.8343, 0.0565], ["Ga", 0.9995, 0.3325, 0.0572], ["N", 0.0, 0.5, 0.0706], ["N", 0.1667, 0.8333, 0.0706], ["N", 0.0, 0.0, 0.0706], ["N", 0.1667, 0.3333, 0.0706], ["N", 0.3333, 0.6667, 0.0706], ["N", 0.3333, 0.1667, 0.0706], ["N", 0.5, 0.5, 0.0706], ["N", 0.6667, 0.8333, 0.0706], ["N", 0.5, 0.0, 0.0706], ["N", 0.6667, 0.3333, 0.0706], ["N", 0.8333, 0.6667, 0.0706], ["N", 0.8333, 0.1667, 0.0706], ["Ga", 0.0, 0.5, 0.1133], ["Ga", 0.1667, 0.8333, 0.1133], ["Ga", 0.0, 0.0, 0.1133], ["Ga", 0.1667, 0.3333, 0.1133], ["Ga", 0.3333, 0.6667, 0.1133], ["Ga", 0.3333, 0.1667, 0.1133], ["Ga", 0.5, 0.5, 0.1133], ["Ga", 0.6667, 0.8333, 0.1133], ["Ga", 0.5, 0.0, 0.1133], ["Ga", 0.6667, 0.3333, 0.1133], ["Ga", 0.8333, 0.6667, 0.1133], ["Ga", 0.8333, 0.1667, 0.1133], ["N", 0.1667, 0.6667, 0.1273], ["N", 0.3333, 1.0, 0.1273], ["N", 0.1667, 0.1667, 0.1273], ["N", 0.3333, 0.5, 0.1273], ["N", 0.5, 0.8333, 0.1273], ["N", 0.5, 0.3333, 0.1273], ["N", 0.6667, 0.6667, 0.1273], ["N", 0.8333, 1.0, 0.1273], ["N", 0.6667, 0.1667, 0.1273], ["N", 0.8333, 0.5, 0.1273], ["N", 0.0, 0.8333, 0.1273], ["N", 1.0, 0.3333, 0.1273], ["Ga", 0.1667, 0.6667, 0.17], ["Ga", 0.3333, 1.0, 0.17], ["Ga", 0.1667, 0.1667, 0.17], ["Ga", 0.3333, 0.5, 0.17], ["Ga", 0.5, 0.8333, 0.17], ["Ga", 0.5, 0.3333, 0.17], ["Ga", 0.6667, 0.6667, 0.17], ["Ga", 0.8333, 1.0, 0.17], ["Ga", 0.6667, 0.1667, 0.17], ["Ga", 0.8333, 0.5, 0.17], ["Ga", 0.0, 0.8333, 0.17], ["Ga", 1.0, 0.3333, 0.17], ["N", 0.0, 0.5, 0.1839], ["N", 0.1667, 0.8333, 0.1839], ["N", 0.0, 0.0, 0.1839], ["N", 0.1667, 0.3333, 0.1839], ["N", 0.3333, 0.6667, 0.1839], ["N", 0.3333, 0.1667, 0.1839], ["N", 0.5, 0.5, 0.1839], ["N", 0.6667, 0.8333, 0.1839], ["N", 0.5, 0.0, 0.1839], ["N", 0.6667, 0.3333, 0.1839], ["N", 0.8333, 0.6667, 0.1839], ["N", 0.8333, 0.1667, 0.1839], ["Ga", 0.0, 0.5, 0.2266], ["Ga", 0.1667, 0.8333, 0.2266], ["Ga", 0.0, 0.0, 0.2266], ["Ga", 0.1667, 0.3333, 0.2266], ["Ga", 0.3333, 0.6667, 0.2266], ["Ga", 0.3333, 0.1667, 0.2266], ["Ga", 0.5, 0.5, 0.2266], ["Ga", 0.6667, 0.8333, 0.2266], ["Ga", 0.5, 0.0, 0.2266], ["Ga", 0.6667, 0.3333, 0.2266], ["Ga", 0.8333, 0.6667, 0.2266], ["Ga", 0.8333, 0.1667, 0.2266], ["N", 0.1667, 0.6667, 0.2406], ["N", 0.3333, 1.0, 0.2406], ["N", 0.1667, 0.1667, 0.2406], ["N", 0.3333, 0.5, 0.2406], ["N", 0.5, 0.8333, 0.2406], ["N", 0.5, 0.3333, 0.2406], ["N", 0.6667, 0.6667, 0.2406], ["N", 0.8333, 1.0, 0.2406], ["N", 0.6667, 0.1667, 0.2406], ["N", 0.8333, 0.5, 0.2406], ["N", 0.0, 0.8333, 0.2406], ["N", 1.0, 0.3333, 0.2406], ["H", 0.3333, 1.0, 0.2629], ["H", 0.1667, 0.1667, 0.2629], ["H", 0.3333, 0.5, 0.2629], ["H", 0.5, 0.8333, 0.2629], ["H", 0.6667, 0.6667, 0.2629], ["H", 0.6667, 0.1667, 0.2629], ["H", 0.8333, 0.5, 0.2629], ["H", 0.0, 0.8333, 0.2629], ["H", 1.0, 0.3333, 0.2629], ["Hf", 0.8808, 0.4252, 0.7424], ["Ti", 0.7445, 0.2434, 0.8127], ["O", 0.8158, 0.9804, 0.7535], ["N", 0.4014, 0.2558, 0.8544], ["O", 0.1545, 0.4517, 0.8027], ["O", 0.9876, 0.9863, 0.9572], ["O", 0.187, 0.241, 0.9057], ["O", 0.4943, 0.1348, 0.6999], ["O", 0.1535, 0.3004, 0.9618], ["O", 0.6761, 0.3589, 0.7496], ["N", 0.3593, 0.1728, 0.9558], ["Ti", 0.1806, 0.6492, 0.9317], ["O", 0.8912, 0.6068, 0.7949], ["Ti", 0.9897, 0.0399, 0.8429], ["N", 0.1603, 0.0395, 0.6994], ["O", 0.4647, 0.5114, 0.9593], ["Ti", 0.123, 0.3699, 0.8831], ["O", 0.7866, 0.3183, 0.6996], ["O", 0.0938, 0.499, 0.8618], ["O", 0.553, 0.632, 0.8968], ["O", 0.402, 0.0026, 0.8469], ["O", 0.1664, 0.9792, 0.9148], ["Hf", 0.0394, 0.2934, 0.7786], ["O", 0.9956, 0.0186, 0.6492], ["O", 0.848, 0.7999, 0.9008], ["Ti", 0.1037, 0.0212, 0.7877], ["O", 0.7042, 0.5207, 0.6973], ["Hf", 0.5763, 0.2592, 0.9239], ["Ti", 0.1547, 0.1465, 0.6702], ["N", 0.8167, 0.02, 0.9094], ["Ti", 0.7866, 0.9589, 0.7973], ["Ti", 0.3759, 0.5678, 0.6768], ["Ti", 0.2777, 0.1399, 0.8858], ["O", 0.2752, 0.8319, 0.71], ["O", 0.8173, 0.8571, 0.7032], ["Ti", 0.5155, 0.6489, 0.7862], ["O", 0.3056, 0.4633, 0.8584], ["O", 0.4613, 0.3515, 0.907], ["Hf", 0.4825, 0.4681, 0.8668], ["Ti", 0.3128, 0.9755, 0.937], ["N", 0.9838, 0.5562, 0.7033], ["N", 0.8182, 0.134, 0.9612], ["O", 0.7515, 0.4203, 0.9044], ["O", 0.7066, 0.0624, 0.804], ["O", 0.4956, 0.0101, 0.9574], ["O", 0.7114, 0.7563, 0.7911], ["Hf", 0.4649, 0.6718, 0.9336], ["O", 0.5122, 0.7633, 0.758], ["O", 0.9971, 0.2002, 0.8601], ["N", 0.0858, 0.5969, 0.7564], ["O", 0.258, 0.5462, 0.9152], ["Ti", 0.3322, 0.2845, 0.7631], ["N", 0.8276, 0.1566, 0.6522], ["Hf", 0.5768, 0.3312, 0.7147], ["O", 0.3527, 0.6741, 0.6518], ["Ti", 0.4155, 0.1475, 0.8265], ["Ti", 0.4451, 0.9157, 0.8776], ["O", 0.4788, 0.0117, 0.6508], ["O", 0.9812, 0.3192, 0.7337], ["O", 0.4353, 0.6756, 0.8158], ["Ti", 0.6678, 0.0064, 0.9384], ["O", 0.1756, 0.847, 0.6516], ["O", 0.8051, 0.3081, 0.8507], ["O", 0.0312, 0.5183, 0.9624], ["Hf", 0.6494, 0.1461, 0.6733], ["O", 0.1653, 0.8357, 0.9602], ["O", 0.9768, 0.4603, 0.6521], ["N", 0.8872, 0.354, 0.7864], ["O", 0.5064, 0.53, 0.6533], ["N", 0.8074, 0.8951, 0.8418], ["N", 0.1406, 0.1938, 0.7562], ["N", 0.6799, 0.346, 0.9604], ["O", 0.9032, 0.6381, 0.8543], ["O", 0.5434, 0.8509, 0.9101], ["O", 0.6823, 0.3307, 0.6521], ["O", 0.4018, 0.3152, 0.7264], ["Hf", 0.298, 0.9748, 0.6811], ["O", 0.4137, 0.4576, 0.7778], ["Hf", 0.9774, 0.1624, 0.9359], ["O", 0.6816, 0.0052, 0.6971], ["O", 0.5859, 0.2469, 0.8089], ["Hf", 0.7032, 0.8379, 0.8837], ["Hf", 0.0177, 0.3551, 0.6876], ["O", 0.3264, 0.6872, 0.9618], ["Ti", 0.0357, 0.5685, 0.7954], ["N", 0.9711, 0.3198, 0.9073], ["Hf", 0.926, 0.5107, 0.8775], ["Hf", 0.828, 0.7022, 0.823], ["Ti", 0.1629, 0.65, 0.7196], ["Hf", 0.6486, 0.8574, 0.7264], ["O", 0.8568, 0.6703, 0.9603], ["N", 0.5287, 0.6773, 0.7001], ["O", 0.3027, 0.1376, 0.7915], ["Ti", 0.8348, 0.0133, 0.6702], ["O", 0.1736, 0.3401, 0.6568], ["O", 0.9948, 0.1531, 0.6949], ["O", 0.6297, 0.5747, 0.8386], ["N", 0.017, 0.6422, 0.9136], ["O", 0.6321, 0.9826, 0.8645], ["O", 0.3042, 0.8256, 0.9145], ["Ti", 0.2648, 0.6045, 0.836], ["Hf", 0.9843, 0.8296, 0.93], ["Hf", 0.8041, 0.1635, 0.8805], ["O", 0.7151, 0.8419, 0.6495], ["O", 0.2087, 0.5139, 0.7012], ["Hf", 0.0053, 0.0197, 0.7282], ["O", 0.0216, 0.896, 0.8164], ["N", 0.9815, 0.1013, 0.8028], ["Ti", 0.8489, 0.5, 0.6736], ["O", 0.6266, 0.8257, 0.9596], ["O", 0.3079, 0.154, 0.6516], ["O", 0.1776, 0.6889, 0.8188], ["O", 0.4117, 0.0829, 0.9019], ["O", 0.039, 0.9087, 0.757], ["Hf", 0.6867, 0.675, 0.6769], ["O", 0.6637, 0.1439, 0.9115], ["Hf", 0.8605, 0.5037, 0.9437], ["O", 0.14, 0.0423, 0.8614], ["O", 0.8329, 0.641, 0.6512], ["O", 0.3592, 0.746, 0.8635], ["Hf", 0.3269, 0.3238, 0.9405]]}, "definitions": "The barrier for holes is the channel's valence edge less the insulator's, and that for electrons is the insulator's conduction edge less the channel's. By our own rule, the glass's valence edge passes over one filled level for every 20 anions, which in oxides usually puts it 0.2 to 0.7 eV under the highest, and with nitrogen can put it further. Its conduction edge passes over up to as many empty levels that are spread over fewer than ten atoms.", "run_times": ["r²SCAN and HSE06 on the channel's crystal (4 atoms): 11 s on 16 vCPUs (Intel Xeon).", "melt, quench and vibrations of the glass with PET-MAD, 6 runs (107 atoms): 1,925 to 3,617 s each on 4 vCPUs (AMD EPYC).", "r²SCAN relaxation of the glass in the DFT code, 6 runs (107 atoms): 217 to 420 s each on 16 vCPUs (AMD EPYC).", "levels of the glass in the DFT code, once with HSE06 and twice with dielectric-dependent PBE0, 6 runs (107 atoms): 442 to 1,060 s each on 16 vCPUs (AMD EPYC, Intel Xeon).", "melt and quench of the insulator on the channel with PET-MAD, 10 runs (289 atoms): 718 to 3,308 s each on 16 vCPUs (AMD EPYC, Intel Xeon).", "r²SCAN relaxation of the stack in the DFT code, 10 runs (379 atoms): 534 to 1,065 s each on 16 vCPUs (AMD EPYC, Intel Xeon)."]}